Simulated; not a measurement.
{"formula": "MgHgCd2S4", "space_group": "I-42m", "property": "infrared spectrum", "method": {"name": "r²SCAN+rVV10, from the harmonic vibrations at Γ and the Born charges, with the response to a field in r²SCAN", "program": "dft", "known_error": "In our tests of r²SCAN on 200 measured infrared and Raman lines of 41 crystals, half of the frequencies were within 1.6% and nine in ten within 7%, soft ones worst, but no intensity was compared with a measurement."}, "notes": ["By symmetry, the optical modes are 2A1 + 2B1, seen in Raman spectra alone; 4B2 + 6E, seen in both Raman and infrared spectra; and A2, seen in neither.", "The lines are at their harmonic, transverse frequencies. Stability away from Γ wasn't calculated. Only some are described one by one, mostly the strongest. Intensities are areas, averaged over directions and for a mole of the formula as it's written. A relative one has the largest as 100. Brackets give the direction of the field that is absorbed. Only the main shares of the kinetic energy are given. A line with no motion named may still stretch bonds.", "The values leave out spin–orbit coupling.", "The remaining notes are on the crystal's structure and ground state.", "The gap in r²SCAN+rVV10 is typically 20 to 30% too narrow, by our tests."], "values": {"infrared_active_lines": 10, "strongest_line_cm-1": 247, "its_intensity_km_per_mol": 886, "total_intensity_km_per_mol": 2540, "highest_polar_longitudinal_frequency_cm-1": 375, "lines": [{"frequency_cm-1": 40, "symmetry": "E (⊥ c)", "relative_intensity": 0, "raman_active": true, "kinetic_energy": "Hg 50%, Cd 40%"}, {"frequency_cm-1": 53, "symmetry": "B2 (∥ c)", "relative_intensity": 2, "raman_active": true, "kinetic_energy": "Hg 58%, S 16%"}, {"frequency_cm-1": 162, "symmetry": "E (⊥ c)", "relative_intensity": 23, "raman_active": true, "kinetic_energy": "S 39%, Cd 26%, Mg 22%"}, {"frequency_cm-1": 189, "symmetry": "B2 (∥ c)", "relative_intensity": 15, "raman_active": true, "kinetic_energy": "Cd 45%, S 31%, Mg 21%", "motion": "stretches Cd–S"}, {"frequency_cm-1": 238, "symmetry": "B2 (∥ c)", "relative_intensity": 49, "raman_active": true, "kinetic_energy": "S 84%"}, {"frequency_cm-1": 247, "symmetry": "E (⊥ c)", "relative_intensity": 100, "raman_active": true, "kinetic_energy": "S 77%", "motion": "stretches Cd–S"}, {"frequency_cm-1": 268, "symmetry": "E (⊥ c)", "relative_intensity": 8, "raman_active": true, "kinetic_energy": "S 89%", "motion": "stretches Cd–S"}, {"frequency_cm-1": 340, "symmetry": "E (⊥ c)", "relative_intensity": 59, "raman_active": true, "kinetic_energy": "Mg 54%, S 46%", "motion": "stretches Mg–S"}, {"frequency_cm-1": 353, "symmetry": "B2 (∥ c)", "relative_intensity": 27, "raman_active": true, "kinetic_energy": "Mg 54%, S 46%", "motion": "stretches Mg–S"}], "all_absorbing_lines_cm-1": [40, 53, 87, 162, 189, 238, 247, 268, 340, 353], "their_relative_intensities": [0, 2, 2, 23, 15, 49, 100, 8, 59, 27]}, "structure": {"cell": {"a": 5.8, "c": 11.644}, "sites": [["Mg", "2a", 0, 0, 0], ["Hg", "2b", 0, 0, 0.5], ["Cd", "4d", 0, 0.5, 0.25], ["S", "8i", 0.2409, 0.2409, 0.1227]], "relaxed_in": "r²SCAN+rVV10", "starting_structure": "a calculated one from the Alexandria database"}, "ground_state": {"method": "r²SCAN+rVV10", "program": "dft", "energy_above_hull_meV_per_atom": 29, "magnetic_order": "none"}, "notes_on_the_results": {"notes": ["The Born charges, as means over directions and each element's atoms, are 1.92 for Mg, 2.49 for Hg, 2.17 for Cd and −2.19 for S."]}, "run_times": {"this_property": ["r²SCAN+rVV10 finite-difference Γ-point phonons with their ground state (8 atoms, 75 k-points): 82 s on 16 vCPUs (AMD EPYC).", "r²SCAN DFPT permittivity and Born charges with their ground state (8 atoms, 75 k-points, 192-point k-mesh for the field's response in a reduced basis): 3.5 min on 4 vCPUs (AMD EPYC).", "Together these used 36 vCPU-minutes."]}}